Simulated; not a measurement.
{"material": "ZnO with Li on 8.33% of the cation sites and Al on 8.33% of the cation sites, stress-free", "series": ["ZnO with 4 Li on cation sites and 4 X on cation sites, in a cell of 48 formula units, stress-free: the element X changes", "ZnO with n Li on cation sites and n Al on cation sites, in a cell of 48 formula units, stress-free: the number n changes"], "method": "Plane-wave PAW DFT in our DFT code, with static nuclei, in a neutral periodic cell of 48 formula units, Zn40Li4Al4O48. Structures were searched with the learned potential PET-MAD, which also proposed the steps, and relaxed on r²SCAN+rVV10's forces at the k-point (¼, ¼, ¼). Values in r²SCAN, PBEsol and LDA are each relaxed again in that functional, on its own lattice, and HSE06's are single points on the r²SCAN+rVV10 structures. Energies, gaps and charges are taken on four k-points that include Γ, after a search for lower electronic states, which also tries spin in the main method, and in the others if the gap is narrow. A gap is between the last filled and the first empty level there, a defect's included. The smooth cutoff is centred at 570 eV, or 510 eV in HSE06. The cell's size and c/a are free, and it keeps its hexagonal or cubic shape. The cations are in one fixed quasi-random arrangement. Coordinations are Hoppe's effective ones, with their weighted bond lengths. The layered structure is the wurtzite's own cell, relaxed with each column's mean buckling held at zero, so it needn't be a minimum. Rock salt and zinc blende have a quasi-random arrangement of their own. Two cells' levels are lined up by the mean electrostatic potential at their O atoms. There is no vibrational, surface or interface energy.", "known_errors": ["The checks against measurements give mean differences, for r²SCAN+rVV10 unless another method is named. Our marks were set beforehand. A value's is in brackets, and changes between compositions or stresses have to be within 50% of their size, with 80% going the right way.", "The lattice constant a, against AlScN and GaScN films: 0.8% off on 13 values (mark 1%); the changes are 31% off; 9 of 9 go the right way. This met our marks.", "The ratio c/a, against AlScN, AlBN, GaScN and ZnMgO films: 0.9% off on 20 values (mark 1.5%); the changes are 33% off; 12 of 12 go the right way. This met our marks.", "The HSE06 gap, against AlScN, AlBN, AlYN and ZnMgO films: 12% off on 13 values (mark 10%); the changes are 39% off; 7 of 8 go the right way. This missed our marks.", "The dopant's share past which rock salt is lower than wurtzite, against where it first appears in films: 33% off on 4 values (mark 25%). This missed our marks. It's 49% against 35 to 40% in AlScN, 37% against 58% in ZnMgO, and 19% against 30% in AlCrN.", "Other dopants weren't checked, nor the effects of vacancies or strain.", "VASP's r²SCAN+rVV10 differs by 1% on 7 energies (of 339 meV per formula unit on average).", "In undoped crystals, on 33 energies (of 350 meV per formula unit on average), the differences from the RPA are 3% for r²SCAN+rVV10, 5% for r²SCAN, 9% for PBEsol, 6% for LDA and 4% for HSE06.", "A doped cell's stress-free phases are searched twice, the second time harder. So a lower form may remain.", "Another quasi-random arrangement of the dopants changed 36 energies between phases by 5% on average, and 27 meV per formula unit at most."], "energy_over_the_wurtzite_phase_meV_per_formula_unit": {"layered hexagonal (held flat)": {"r²SCAN+rVV10": 66.2, "r²SCAN": 77.2, "PBEsol": 76.6, "LDA": 74.2, "HSE06": 86.8, "methods_agree_on_the_sign": "yes"}, "rock salt": {"r²SCAN+rVV10": 81.0, "r²SCAN": 130.9, "PBEsol": 137.0, "LDA": 122.0, "HSE06": 179.0, "methods_agree_on_the_sign": "yes"}, "zinc blende": {"r²SCAN+rVV10": -2.3, "r²SCAN": -1.5, "PBEsol": -4.2, "LDA": -6.1, "HSE06": 2.4, "methods_agree_on_the_sign": "no"}}, "lowest_of_these": {"r²SCAN+rVV10": "zinc blende", "r²SCAN": "zinc blende or wurtzite (within 2 meV)", "PBEsol": "zinc blende", "LDA": "zinc blende", "HSE06": "wurtzite"}, "changes": {"from": "ZnO, stress-free", "the layered hexagonal (held flat) phase's energy over the wurtzite phase's, in meV per formula unit": {"r²SCAN+rVV10": -41.4, "r²SCAN": -41.6, "PBEsol": -45.1, "LDA": -50.2, "HSE06": -44.4, "methods_agree_on_the_sign": "yes"}, "the rock salt phase's energy over the wurtzite phase's, in meV per formula unit": {"r²SCAN+rVV10": -70.7, "r²SCAN": -75.0, "PBEsol": -87.2, "LDA": -94.7, "HSE06": -84.4, "methods_agree_on_the_sign": "yes"}, "the zinc blende phase's energy over the wurtzite phase's, in meV per formula unit": {"r²SCAN+rVV10": -19.7, "r²SCAN": -19.5, "PBEsol": -18.2, "LDA": -19.3, "HSE06": -20.5, "methods_agree_on_the_sign": "yes"}, "the wurtzite phase's gap, in eV": {"r²SCAN+rVV10": 0.08, "r²SCAN": 0.07, "PBEsol": 0.1, "LDA": 0.08, "HSE06": 0.0, "methods_agree_on_the_sign": "too close to tell"}, "the wurtzite phase's last filled and first empty levels, in eV": {"HSE06": [0.21, 0.22]}}, "phases": {"wurtzite": {"search": "PET-MAD relaxed 51 starts, of which 51 kept this phase, and r²SCAN+rVV10 refined 2.", "r²SCAN+rVV10": {"a_A": 3.206, "c_A": 5.143, "c_over_a": 1.604, "mean_u": 0.3822, "least_and_most_buckling_of_a_column_A": [0.51, 0.69], "volume_per_cation_site_A3": 22.88, "by_element": {"Zn": {"coordination": 3.9, "bond_A": 1.96, "bader_charge_e": 1.28}, "Li": {"coordination": 4.0, "bond_A": 1.951, "bader_charge_e": 0.89}, "Al": {"coordination": 4.0, "bond_A": 1.79, "bader_charge_e": 2.56}, "O": {"coordination": 3.8, "bond_A": 1.936, "bader_charge_e": -1.36}}}, "r²SCAN": {"a_A": 3.216, "c_A": 5.161}, "PBEsol": {"a_A": 3.21, "c_A": 5.164}, "LDA": {"a_A": 3.169, "c_A": 5.1}, "gap_eV": {"r²SCAN+rVV10": 1.29, "r²SCAN": 1.33, "PBEsol": 0.82, "LDA": 0.89, "HSE06": 2.57}}, "layered hexagonal (held flat)": {"r²SCAN+rVV10": {"a_A": 3.39, "c_A": 4.388, "c_over_a": 1.295, "mean_u": 0.5, "least_and_most_buckling_of_a_column_A": [0.0, 0.0], "volume_per_cation_site_A3": 21.83, "by_element": {"Zn": {"coordination": 4.4, "bond_A": 2.019, "bader_charge_e": 1.31}, "Li": {"coordination": 4.0, "bond_A": 1.999, "bader_charge_e": 0.9}, "Al": {"coordination": 4.6, "bond_A": 1.855, "bader_charge_e": 2.58}, "O": {"coordination": 4.3, "bond_A": 1.995, "bader_charge_e": -1.38}}}, "r²SCAN": {"a_A": 3.398, "c_A": 4.407}, "PBEsol": {"a_A": 3.391, "c_A": 4.42}, "LDA": {"a_A": 3.35, "c_A": 4.364}, "gap_eV": {"r²SCAN+rVV10": 1.47, "r²SCAN": 1.52, "PBEsol": 0.99, "LDA": 1.09, "HSE06": 2.71}, "last_filled_and_first_empty_levels'_shifts_from_the_wurtzite_phase_eV": {"HSE06": [-0.06, 0.08]}}, "rock salt": {"search": "PET-MAD relaxed 51 starts, of which 51 kept this phase, and r²SCAN+rVV10 refined 2.", "r²SCAN+rVV10": {"a_A": 4.22, "volume_per_cation_site_A3": 18.79, "by_element": {"Zn": {"coordination": 5.9, "bond_A": 2.115, "bader_charge_e": 1.33}, "Al": {"coordination": 6.0, "bond_A": 1.945, "bader_charge_e": 2.58}, "Li": {"coordination": 5.8, "bond_A": 2.151, "bader_charge_e": 0.9}, "O": {"coordination": 5.7, "bond_A": 2.096, "bader_charge_e": -1.4}}}, "r²SCAN": {"a_A": 4.233}, "PBEsol": {"a_A": 4.232}, "LDA": {"a_A": 4.18}, "gap_eV": {"r²SCAN+rVV10": 1.94, "r²SCAN": 1.93, "PBEsol": 1.26, "LDA": 1.49, "HSE06": 3.14}, "last_filled_and_first_empty_levels'_shifts_from_the_wurtzite_phase_eV": {"HSE06": [-0.17, 0.4]}}, "zinc blende": {"search": "PET-MAD relaxed 51 starts, of which 51 kept this phase, and r²SCAN+rVV10 refined 2.", "r²SCAN+rVV10": {"a_A": 4.503, "volume_per_cation_site_A3": 22.82, "by_element": {"Zn": {"coordination": 3.9, "bond_A": 1.962, "bader_charge_e": 1.28}, "Al": {"coordination": 4.0, "bond_A": 1.782, "bader_charge_e": 2.56}, "Li": {"coordination": 3.9, "bond_A": 1.946, "bader_charge_e": 0.89}, "O": {"coordination": 3.8, "bond_A": 1.937, "bader_charge_e": -1.35}}}, "r²SCAN": {"a_A": 4.517}, "PBEsol": {"a_A": 4.513}, "LDA": {"a_A": 4.456}, "gap_eV": {"r²SCAN+rVV10": 1.35, "r²SCAN": 1.4, "PBEsol": 0.89, "LDA": 0.97, "HSE06": 2.61}, "last_filled_and_first_empty_levels'_shifts_from_the_wurtzite_phase_eV": {"HSE06": [-0.15, -0.11]}}}, "r²SCAN+rVV10_structure_of_the_wurtzite_phase": {"cell_A": [[9.617, 0.0, 0.0], [0.0, 11.105, 0.0], [0.0, 0.0, 10.286]], "fractional_positions": {"Zn": "0.9974 0.9988 0.9969; 0.1689 0.2499 0.9971; 0.9998 0.1658 0.2483; 0.1666 0.4153 0.2516; 0.0044 0.9990 0.5011; 0.1711 0.2456 0.5025; 0.0014 0.1661 0.7514; 0.1763 0.4217 0.7482; 0.0007 0.4996 0.9994; 0.1717 0.7516 0.9939; 0.0010 0.6694 0.2508; 0.1700 0.9188 0.2547; 0.0006 0.5008 0.5062; 0.1656 0.7533 0.5091; 0.0022 0.6683 0.7554; 0.1725 0.9154 0.7462; 0.3382 0.9996 0.9920; 0.5014 0.2476 0.9921; 0.3342 0.1632 0.2509; 0.4967 0.4147 0.2485; 0.4962 0.2473 0.5061; 0.3375 0.1659 0.7438; 0.3360 0.5017 0.9926; 0.4982 0.7528 0.9875; 0.5021 0.9223 0.2484; 0.4992 0.7548 0.5068; 0.4979 0.9166 0.7500; 0.8295 0.2459 0.9987; 0.6637 0.1639 0.2443; 0.6595 0.0006 0.4980; 0.8313 0.2461 0.5027; 0.6620 0.1670 0.7539; 0.8306 0.4153 0.7529; 0.6635 0.4965 0.9902; 0.8300 0.7558 0.9986; 0.8297 0.9196 0.2503; 0.6636 0.4985 0.5078; 0.8339 0.7525 0.5048; 0.6619 0.6647 0.7516; 0.8301 0.9189 0.7537", "Li": "0.3344 0.9994 0.5005; 0.4974 0.4193 0.7490; 0.3351 0.6648 0.7499; 0.6670 0.9999 0.9981", "Al": "0.3358 0.6626 0.2523; 0.3337 0.5006 0.5031; 0.8334 0.4186 0.2537; 0.6664 0.6635 0.2546", "O": "0.0002 0.9979 0.1911; 0.1662 0.2525 0.1903; 0.0003 0.1695 0.4384; 0.1797 0.4258 0.4438; 0.0001 0.9997 0.6914; 0.1658 0.2535 0.6915; 0.9997 0.1683 0.9440; 0.1668 0.4189 0.9417; 0.9866 0.4944 0.1996; 0.1838 0.7393 0.1987; 0.9999 0.6655 0.4396; 0.1678 0.9131 0.4403; 0.9994 0.4993 0.6938; 0.1680 0.7464 0.6943; 0.9990 0.6676 0.9517; 0.1661 0.9171 0.9414; 0.3337 0.9973 0.1849; 0.4990 0.2536 0.1881; 0.3340 0.1680 0.4375; 0.4863 0.4272 0.4405; 0.3344 0.0006 0.6882; 0.5015 0.2554 0.6916; 0.3320 0.1672 0.9378; 0.4987 0.4164 0.9451; 0.3315 0.5115 0.1958; 0.5014 0.7254 0.2045; 0.3339 0.6504 0.4278; 0.4985 0.9119 0.4342; 0.3332 0.5035 0.6707; 0.4996 0.7480 0.6904; 0.3343 0.6663 0.9432; 0.5043 0.9164 0.9418; 0.6675 0.9997 0.1872; 0.8316 0.2681 0.1972; 0.6646 0.1706 0.4355; 0.8330 0.4183 0.4270; 0.6664 0.0013 0.6869; 0.8339 0.2499 0.6904; 0.6677 0.1645 0.9432; 0.8342 0.4162 0.9463; 0.6814 0.5062 0.2059; 0.8172 0.7404 0.1986; 0.6666 0.6639 0.4270; 0.8327 0.9171 0.4404; 0.6682 0.4994 0.6914; 0.8323 0.7483 0.6932; 0.6671 0.6644 0.9473; 0.8320 0.9173 0.9425"}}, "run_times": ["one phase's search with PET-MAD, and its r²SCAN+rVV10 relaxations in our DFT code, 6 runs (96 atoms): 83 to 228 s each on 8 vCPUs (AMD EPYC 9755, Intel Xeon).", "one route's r²SCAN+rVV10 relaxations and elastic bands in our DFT code, with starts and steps from PET-MAD (96 atoms): 577 s on 8 vCPUs (AMD EPYC 9755).", "r²SCAN+rVV10 single points in our DFT code, with a search for lower electronic states and Bader charges (96 atoms): 565 s on 8 vCPUs (AMD EPYC 9755).", "the phases, bands and saddle relaxed again in r²SCAN, in our DFT code, with steps from PET-MAD (96 atoms): 447 s on 8 vCPUs (AMD EPYC 9755).", "r²SCAN single points in our DFT code, with a search for lower electronic states (96 atoms): 128 s on 8 vCPUs (AMD EPYC 9755).", "the phases, bands and saddle relaxed again in PBEsol, in our DFT code, with steps from PET-MAD (96 atoms): 353 s on 8 vCPUs (AMD EPYC 9755).", "PBEsol single points in our DFT code, with a search for lower electronic states (96 atoms): 122 s on 8 vCPUs (AMD EPYC 9755).", "the phases, bands and saddle relaxed again in LDA, in our DFT code, with steps from PET-MAD (96 atoms): 473 s on 8 vCPUs (AMD EPYC 9755).", "LDA single points in our DFT code, with a search for lower electronic states (96 atoms): 96 s on 8 vCPUs (AMD EPYC 9755).", "HSE06 single points in our DFT code, with a search for lower electronic states (96 atoms): 39 s on one H100."]}